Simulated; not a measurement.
{"formula": "UVCl6", "space_group": "C2/m", "property": "band gap", "method": {"name": "HSE06, without phonons or spin–orbit coupling", "program": "dft", "known_error": "We have no test on such magnets, and in our tests on four magnetic dioxides of actinides HSE06 missed the measured gap by 0.3 eV on average."}, "notes": ["Whether the gap is direct is judged in the zone of the magnetic cell, which is twice as large as the crystal's primitive cell and folds its bands.", "HSE06 can hold up moments and open a false gap in a compound that is really a metal, as many with one d electron or a mixed valence are.", "Spin–orbit coupling, which is left out, splits a partly filled f shell, and may change this gap markedly.", "The remaining notes are on the crystal's structure and ground state.", "A partly filled 5f shell has several states in r²SCAN, and a calculation can end in one that is up to 0.1 eV per atom above the lowest, with another gap and another ranking of the magnetic orders. In our tests against measurement, r²SCAN bound uranium's fluorides and chlorides too strongly, by 0.06 to 0.24 eV per atom, and most at its highest valences.", "The ground state's moments on uranium are the spins alone, without the orbital moments that spin–orbit coupling brings. The real moments on uranium, and their order, may be quite different, or they may vanish.", "r²SCAN puts the filled 5f levels of uranium too high and the empty ones too low, so the real gap may be much wider than r²SCAN's, as it was by 1.5 to 2 eV in our tests of three dioxides.", "r²SCAN+U+rVV10 can choose the wrong magnetic order, or give one to a crystal that really has none."], "caution": "The crystal's structure or ground state is in some doubt; see the notes after the results.", "structure": {"cell": {"a": 6.334, "b": 10.928, "c": 6.311, "beta": 107.88}, "sites": [["U", "2a", 0, 0, 0], ["V", "2d", 0, 0.5, 0.5], ["Cl", "4i", 0.2559, 0, 0.74], ["Cl", "8j", 0.2341, 0.3396, 0.7381]], "relaxed_in": "r²SCAN+U+rVV10 (U = 1 eV on V)", "starting_structure": "a calculated one from the Alexandria database"}, "values": {"band_gap_eV": 2.33, "gap_type": "direct", "least_direct_gap_eV": 2.33, "band_gap_with_spin_orbit_eV": null, "sizes_of_the_largest_moments_within_atomic_spheres_μB": {"V": 2.45, "U": 1.9}}, "ground_state": {"method": "r²SCAN+U+rVV10", "program": "dft", "energy_above_hull_meV_per_atom": 49, "band_gap_eV": 0.9, "band_gap_with_spin_orbit_eV": 0.82, "magnetic_order": "antiferromagnetic", "kind_of_order_is_decided_in_this_method": false}, "notes_on_the_results": {"notes": ["HSE06 with spin–orbit coupling isn't set up here for magnets. The change that the coupling makes in r²SCAN+U+rVV10 would leave a gap of 2.25 eV, but what it does to this partly filled shell there needn't hold in HSE06.", "The remaining notes are on the crystal's structure and ground state.", "The magnetic order is undecided, since the lowest states are too close to rank with confidence.", "The gap depends on the order: in r²SCAN+U+rVV10 and on the same k-points, another state, with a net moment of 5.0 μB per formula unit, has a gap that is 0.09 eV narrower."]}, "run_times": {"this_property": ["HSE06 single point with band energies, 2 runs (16 atoms, 18 k-points, bands at 7 k-points, spin-polarised): 33 to 34 min each on 16 vCPUs (Intel Xeon).", "PBEsol+U single point, 2 runs (16 atoms, 8 k-points, spin-polarised): 14 to 42 s each on 4 vCPUs (Intel Xeon).", "PBEsol+U search for the lowest filling of the orbitals (16 atoms, 8 k-points, spin-polarised, light settings): 4.5 min on 4 vCPUs (Intel Xeon).", "Together these used 18 vCPU-hours."]}}